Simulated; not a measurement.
{"formula": "Sr2Pt2Ge", "space_group": "Fdd2", "property": "surface energy and work function", "of": {"face": "(1 0 0)", "terminations": ["half a plane of Ge, with Sr at 0.84 Å beneath it as cut", "half a plane of Ge, with Sr at 0.84 Å beneath it as cut"]}, "method": {"name": "r²SCAN on a slab", "program": "dft", "known_error": "In our r²SCAN tests, work functions were 0.2 eV too low on average and up to 0.7 (37 faces of 16 crystals), and five elements' mean surface energies within 21% of measurement; compounds' are untested."}, "notes": ["The surface stress is rough: in our test on one face of a metal, it went from 0.8 to 1.9 N/m with the mesh and the thickness.", "The cut leaves half of one plane on each side, and a face that ends in a whole plane can have very different values.", "The cut breaks 12.8 Sr–Pt (3.12 to 3.25 Å), 10.6 Sr–Ge (3.30 to 3.65 Å), 10.6 Sr–Sr (3.68 to 3.84 Å), 4.3 Pt–Ge (2.54 to 2.55 Å) and 4.3 Pt–Pt (2.92 Å) bonds per nm², besides 2.1 Sr–Ge (3.75 Å) contacts, for the two new faces together.", "The slab's two sides end in the same planes, but their atoms may lie differently, so its energy and stress are their means, and any pair of numbers has one for each.", "The slab is bare and stoichiometric. A learned potential (PET-OMat) chose its cut and starting positions, from which r²SCAN relaxed it, with its middle held. A reconstruction may have been missed, and no other thickness was tried.", "The values leave out spin–orbit coupling."], "values": {"mean_surface_energy_J_per_m2": 0.88, "work_function_eV": [2.96, 2.93], "mean_tensile_surface_stress_averaged_over_directions_N_per_m": 1.4, "outer_atoms_move_out_from_slab_middle_A": [{"Ge": -0.28}, {"Ge": -0.27}]}, "structure": {"cell": {"a": 10.074, "b": 15.968, "c": 5.889}, "sites": [["Sr", "16b", 0.0831, 0.203, 0], ["Pt", "16b", 0.0913, 0.1269, 0.4989], ["Ge", "8a", 0, 0, 0.2857]], "relaxed_in": "r²SCAN", "starting_structure": "a guess, made by putting other elements into another crystal's structure, and relaxing or resizing it with learned potentials", "slab": {"atoms": 60, "thickness_A": 15.1, "surface_cell": {"a": 8.51, "b": 11.78, "gamma": 69.8}}}, "ground_state": {"method": "r²SCAN", "program": "dft", "energy_above_hull_meV_per_atom": 18, "magnetic_order": "none"}, "notes_on_the_results": {"notes": ["Another cut of this face gives 0.89 J/m², as the mean of its two sides.", "Another cut of this face gives 0.89 J/m²."]}, "run_times": {"this_property": ["The learned potential PET-OMat, first guess at the structure, which DFT may not use (10 atoms): 10 s on 4 vCPUs (AMD EPYC).", "The learned potential PET-OMat, screening and relaxations of candidate slabs, 3 runs (at most 112 atoms): from 51 s (1 face) to 3.1 min (13 faces) on 16 vCPUs, summing to 4.9 min.", "r²SCAN relaxation in a fixed cell, 7 runs (cell with vacuum): from 50 s (20 atoms, 49 k-points, 6 steps) to 4.4 min (60 atoms, 20 k-points, 6 steps) on 16 vCPUs, summing to 17 min.", "r²SCAN single point, 14 runs: from 36 s (10 atoms, 900 k-points) to 7.5 min (60 atoms, 30 k-points, cell with vacuum) on 16 vCPUs, summing to 37 min.", "Together these used 16 vCPU-hours.", "These runs were for 7 cuts of its faces together."]}}